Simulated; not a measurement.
{"material": "amorphous SiO₂/largely crystalline HfO₂ with an oxide layer of 50% Dy and 50% In, at 3.6×10¹⁴ cations/cm²", "family": "thinner and thicker dipole layers between amorphous silica and largely crystalline hafnia", "design": {"dopant": "Dy", "codopant": "In", "share": 50, "cations": 4}, "added_cations_1e14_per_cm2": {"Dy": 1.81, "In": 1.81}, "method": "Learned potentials made this structure. NEP89 quenched the two films, and PET-MAD relaxed them, and then, with every mass set to 25 u, melted the middle of the stack at 5000 K, held it at 3200 K for 4.5 ps, cooled it to 1400 K in 9 ps and then to 100 K, and relaxed it. r²SCAN in our DFT code at 500 eV (PAW, Γ point, dipole correction) then relaxed it for up to 12 steps, towards 0.12 eV/Å. Atoms tagged 0 stayed where the potentials put them, and those tagged 2 moved as one body. The undoped stacks' and crystalline oxides' values were calculated beforehand in our DFT code, with the same PAW files. A threshold shift is the vacuum step of a blank, which is the same stack with a layer of HfO₂, less this stack's. The learned potential is poor for open 4f shells, so it melted Y in place of Dy, and only the DFT relaxation tells the two apart. There Dy is trivalent, with its 4f electrons held in the core, so their levels are left out of the gap. The blank's layer has as many cations as this one. What HSE06 adds to the blank is taken from a blank with eight. No cell was tested for whether bonds still join the silica to the hafnia.", "check_against_measurements": "At this dose the method failed its check. With La, Al and Y, mean shifts from the blank were 0.165 V off, where predicting no shift gives 0.166, though the three came out in the measured order. From the stack with no layer, which wasn't the check's zero, they were 0.05 V off. The measured values were interpolated or scaled from other doses, and the other elements and quantities are unchecked at this one. Measured with Dy alone, in other stacks: about −0.25 V from a 1 nm cap, of which an unknown share reached the interface (Van Elshocht et al., Journal of Vacuum Science and Technology B 27, 209, 2009). No measured shift was compared for In.", "limits": "There is no silicon channel, gate metal or fixed charge, and the layer was put at the interface by hand. The potentials have no explicit long-range electrostatics. PET-MAD's energies favour large dipoles more than r²SCAN's do, so it probably exaggerates differences between layers. The slab's free faces can set its gap. The melt's height is fixed by an assumed volume for each oxide, which the added thickness mostly repeats.", "note": "This is one small glass. Its step scatters from glass to glass by 0.6 to 1.2 V, depending on the layer, so only the mean of many is a prediction. A state's shares are as our DFT code divides it among the atoms, and another division would give other shares.", "caution": "Some of these results are doubtful; see the notes after them.", "zero_of_the_shifts": "The blank only adds HfO₂ to HfO₂, which should shift nothing, yet its vacuum step lies 0.21 ± 0.05 V from that of the stack with no layer, for an unknown cause. So the zero of these shifts is unsure by about that much, and those from the blank were mostly more negative than the measured ones. This layer's mean shift is negative from the blank and positive from the stack with no layer, so the calculation doesn't show which way it moves a threshold.", "threshold_shift_of_all_cells_V": {"mean": -0.118, "standard_error": 0.064, "cells": 128, "mean_from_the_stack_with_no_layer": 0.095}, "r2SCAN": {"vacuum_step_hafnia_less_silica_eV": -1.224, "slab_gap_eV": 3.447, "highest_filled_state_shares": {"O": 0.94, "Si": 0.03, "Hf": 0.01, "In": 0.0, "Dy": 0.01}, "lowest_empty_state_shares": {"O": 0.51, "Si": 0.01, "Hf": 0.24, "In": 0.24, "Dy": 0.0}, "threshold_shift_V": -0.768, "largest_force_left_eV_per_angstrom": 0.369, "dopants": {"Dy": {"effective_coordination_number": 4.41, "oxygen_bond_angstrom": 2.213, "share_of_its_oxygens_on_Si": 0.56, "share_of_its_oxygens_on_Hf": 0.56}, "In": {"effective_coordination_number": 4.43, "oxygen_bond_angstrom": 2.12, "share_of_its_oxygens_on_Si": 0.4, "share_of_its_oxygens_on_Hf": 0.9}}, "Si_O_Si_bridges": 41, "oxygens_on_one_Si": 13, "O_O_bonds": 0}, "structure_from_the_learned_potentials": {"cell_angstrom": [10.5, 10.5, 28.0], "elements": "O O O Si O Si O Si O O O Si Si O Si O Si O O Si O O O Si Si O O O Si Si O Si O Si O Si O Si O Si O O Si O Si O O O O Si O O O O O O O O O O Si O Si O Si O O O O O Si O Hf Hf O Hf O O O O O O Hf O Hf Hf O Hf O Hf O O O O O Hf Hf Hf O O Hf O Hf O O O O Hf Hf O O O Hf O O O Hf O O Hf O O O Hf O O O O O O Hf O Hf O O O Hf O O Hf O O Hf O In Dy O O In O O O O Dy", "tags": "1110100110100011111010010000001110010101011001001011010100111100100011102221121221221211112211121112121211212121221211222122212121112122121212211111111111", "positions_angstrom": [[2.588, 5.756, 10.04], [1.064, 2.715, 13.686], [4.596, 0.432, 10.027], [3.048, 6.274, 8.581], [6.079, 6.254, 10.14], [3.704, 4.766, 6.115], [3.866, 1.414, 7.626], [3.066, 1.16, 10.6], [2.027, 9.36, 13.277], [5.513, 8.206, 5.501], [5.583, 3.777, 10.759], [8.765, 9.824, 6.433], [5.03, 0.634, 8.443], [2.208, 0.648, 5.677], [1.069, 8.009, 13.268], [4.945, 9.515, 12.376], [5.66, 7.382, 9.114], [7.321, 10.288, 11.353], [8.495, 1.552, 9.974], [8.962, 6.721, 6.625], [1.582, 9.412, 17.022], [8.94, 5.704, 7.904], [10.147, 10.12, 5.589], [2.154, 5.901, 11.598], [7.987, 1.631, 8.42], [7.657, 6.452, 5.654], [0.04, 3.918, 9.062], [5.44, 9.821, 7.551], [5.764, 9.775, 5.944], [8.961, 4.293, 8.701], [1.38, 7.314, 11.815], [5.826, 9.756, 11.107], [2.515, 2.535, 9.854], [3.611, 1.467, 6.025], [2.461, 5.691, 5.512], [7.871, 6.245, 15.778], [8.666, 0.412, 7.623], [7.764, 4.213, 13.365], [1.766, 6.825, 7.759], [0.72, 10.443, 9.153], [6.324, 6.992, 7.698], [7.175, 5.292, 12.28], [0.264, 3.48, 12.491], [6.371, 1.542, 8.493], [6.106, 6.777, 6.093], [6.703, 3.038, 13.48], [8.414, 3.063, 7.771], [5.112, 5.533, 5.689], [2.025, 10.472, 10.174], [1.471, 6.856, 6.15], [6.03, 8.76, 9.875], [9.945, 9.925, 10.048], [4.819, 0.511, 5.349], [1.029, 4.778, 11.958], [8.879, 8.308, 7.03], [3.403, 5.645, 12.598], [3.632, 4.993, 7.736], [3.628, 3.132, 5.703], [10.068, 8.461, 13.606], [0.344, 2.438, 11.225], [8.871, 0.318, 10.988], [1.607, 6.999, 14.4], [1.202, 9.896, 6.095], [1.726, 8.403, 5.616], [6.698, 4.905, 10.766], [1.096, 9.805, 7.7], [4.09, 7.516, 8.779], [7.354, 10.024, 5.617], [8.07, 4.48, 10.002], [3.449, 1.504, 12.09], [0.865, 2.7, 9.704], [10.402, 6.494, 5.883], [4.153, 9.386, 22.217], [9.41, 9.382, 22.229], [5.3, 0.633, 22.651], [5.334, 7.772, 16.529], [2.057, 4.262, 18.78], [0.374, 2.381, 20.833], [4.421, 7.78, 18.489], [5.625, 5.885, 20.832], [5.296, 4.136, 22.646], [1.714, 4.671, 15.767], [4.149, 5.883, 22.217], [8.156, 2.382, 20.646], [5.426, 0.801, 16.81], [1.491, 0.633, 21.115], [7.998, 5.04, 14.748], [3.964, 9.744, 14.254], [10.154, 0.54, 15.205], [7.943, 5.709, 18.513], [0.376, 9.383, 20.834], [8.151, 5.885, 20.646], [4.117, 0.613, 18.507], [9.298, 4.01, 18.365], [3.825, 3.949, 14.487], [1.486, 7.632, 21.111], [2.5, 2.743, 15.325], [3.191, 5.924, 14.712], [7.393, 7.63, 18.995], [2.86, 0.638, 22.59], [3.005, 9.391, 18.351], [0.053, 7.628, 22.644], [2.754, 2.178, 18.474], [5.295, 7.634, 22.648], [4.445, 7.673, 14.673], [4.067, 9.443, 16.455], [8.114, 0.634, 22.608], [3.141, 6.184, 18.56], [4.15, 2.383, 22.219], [6.834, 4.122, 19.037], [2.899, 5.88, 20.628], [9.227, 9.289, 16.915], [1.487, 4.131, 21.112], [2.904, 9.394, 20.629], [9.151, 6.106, 16.827], [5.631, 9.386, 20.838], [7.958, 2.362, 18.492], [3.841, 6.144, 16.673], [2.856, 4.135, 22.585], [9.408, 2.379, 22.229], [0.371, 5.88, 20.829], [6.65, 6.022, 16.909], [8.11, 7.634, 22.602], [6.741, 4.134, 21.128], [0.053, 4.13, 22.647], [6.501, 9.475, 17.078], [2.903, 2.381, 20.628], [2.688, 0.839, 14.719], [2.857, 7.635, 22.58], [9.304, 0.842, 18.442], [7.972, 9.546, 18.445], [9.475, 0.463, 12.472], [9.405, 5.88, 22.228], [3.894, 2.416, 16.816], [8.11, 4.133, 22.602], [8.16, 9.391, 20.647], [0.219, 0.267, 17.088], [0.057, 0.63, 22.649], [5.449, 0.409, 14.846], [6.745, 0.635, 21.132], [6.826, 0.672, 19.06], [5.63, 2.384, 20.838], [6.74, 7.634, 21.129], [1.212, 2.272, 17.01], [0.368, 4.417, 17.204], [4.761, 3.26, 12.627], [7.383, 7.674, 15.21], [1.812, 7.527, 18.929], [0.839, 0.58, 13.487], [1.603, 0.586, 18.987], [6.975, 2.04, 16.84], [0.46, 1.482, 8.737], [9.255, 3.744, 12.915], [8.629, 9.508, 14.721]]}, "structure_after_r2SCAN": {"cell_angstrom": [10.5, 10.5, 28.0], "elements": "O O O Si O Si O Si O O O Si Si O Si O Si O O Si O O O Si Si O O O Si Si O Si O Si O Si O Si O Si O O Si O Si O O O O Si O O O O O O O O O O Si O Si O Si O O O O O Si O Hf Hf O Hf O O O O O O Hf O Hf Hf O Hf O Hf O O O O O Hf Hf Hf O O Hf O Hf O O O O Hf Hf O O O Hf O O O Hf O O Hf O O O Hf O O O O O O Hf O Hf O O O Hf O O Hf O O Hf O In Dy O O In O O O O Dy", "tags": "1110100110100011111010010000001110010101011001001011010100111100100011102221121221221211112211121112121211212121221211222122212121112122121212211111111111", "positions_angstrom": [[2.553, 5.786, 10.012], [0.958, 2.764, 13.683], [4.607, 0.341, 10.011], [3.048, 6.274, 8.581], [5.833, 5.921, 10.026], [3.704, 4.766, 6.115], [3.866, 1.414, 7.626], [3.057, 1.113, 10.605], [2.009, 9.418, 13.156], [5.513, 8.206, 5.501], [5.696, 3.406, 10.962], [8.765, 9.824, 6.433], [5.03, 0.634, 8.443], [2.208, 0.648, 5.677], [1.047, 8.064, 13.228], [5.0, 9.562, 12.361], [5.633, 7.224, 9.134], [7.288, 10.301, 11.206], [8.523, 1.586, 9.958], [8.962, 6.721, 6.625], [1.683, 9.543, 16.799], [8.94, 5.704, 7.904], [10.147, 10.12, 5.589], [2.208, 6.066, 11.561], [7.987, 1.631, 8.42], [7.657, 6.452, 5.654], [0.04, 3.918, 9.062], [5.44, 9.821, 7.551], [5.764, 9.775, 5.944], [8.961, 4.293, 8.701], [1.206, 7.34, 11.765], [5.815, 9.694, 11.04], [2.554, 2.487, 9.84], [3.611, 1.467, 6.025], [2.461, 5.691, 5.512], [8.007, 6.405, 15.598], [8.666, 0.412, 7.623], [7.94, 4.312, 13.279], [1.766, 6.825, 7.759], [0.712, 10.441, 9.14], [6.324, 6.992, 7.698], [7.066, 5.248, 12.259], [0.378, 3.574, 12.408], [6.371, 1.542, 8.493], [6.106, 6.777, 6.093], [7.181, 2.956, 13.591], [8.414, 3.063, 7.771], [5.112, 5.533, 5.689], [2.018, 10.439, 10.154], [1.471, 6.856, 6.15], [6.065, 8.53, 9.98], [9.927, 9.926, 10.014], [4.819, 0.511, 5.349], [1.38, 4.745, 12.011], [8.879, 8.308, 7.03], [3.505, 6.184, 12.49], [3.632, 4.993, 7.736], [3.628, 3.132, 5.703], [10.074, 8.548, 13.611], [0.418, 2.457, 11.209], [8.845, 0.317, 10.931], [1.667, 7.1, 14.358], [1.202, 9.896, 6.095], [1.726, 8.403, 5.616], [6.611, 4.704, 10.779], [1.096, 9.805, 7.7], [4.09, 7.516, 8.779], [7.354, 10.024, 5.617], [8.015, 4.451, 9.976], [3.412, 1.342, 12.12], [0.905, 2.702, 9.675], [10.402, 6.494, 5.883], [4.23, 9.543, 21.986], [9.487, 9.538, 21.998], [5.377, 0.79, 22.42], [5.445, 7.902, 16.309], [2.107, 4.438, 18.566], [0.45, 2.538, 20.602], [4.499, 7.954, 18.25], [5.702, 6.042, 20.601], [5.373, 4.293, 22.415], [1.845, 4.78, 15.558], [4.226, 6.039, 21.985], [8.233, 2.538, 20.415], [5.433, 1.005, 16.583], [1.568, 0.79, 20.884], [8.236, 5.186, 14.609], [3.872, 9.888, 14.118], [10.113, 0.704, 15.094], [8.014, 5.856, 18.302], [0.453, 9.54, 20.603], [8.228, 6.042, 20.414], [4.176, 0.796, 18.278], [9.338, 4.146, 18.086], [3.871, 3.979, 14.1], [1.563, 7.789, 20.88], [2.542, 2.872, 15.096], [3.299, 6.036, 14.502], [7.4, 7.792, 18.749], [2.937, 0.795, 22.359], [3.084, 9.552, 18.13], [0.13, 7.784, 22.413], [2.795, 2.355, 18.245], [5.372, 7.79, 22.417], [4.494, 7.84, 14.544], [4.204, 9.647, 16.24], [8.191, 0.79, 22.377], [3.239, 6.342, 18.336], [4.227, 2.539, 21.988], [6.896, 4.275, 18.814], [2.976, 6.036, 20.396], [9.356, 9.373, 16.787], [1.564, 4.288, 20.881], [2.982, 9.551, 20.398], [9.269, 6.326, 16.674], [5.708, 9.543, 20.606], [8.008, 2.508, 18.254], [4.004, 6.234, 16.476], [2.933, 4.291, 22.354], [9.485, 2.536, 21.998], [0.448, 6.037, 20.598], [6.763, 6.134, 16.687], [8.187, 7.79, 22.371], [6.818, 4.29, 20.897], [0.13, 4.287, 22.416], [6.662, 9.714, 16.682], [2.98, 2.538, 20.397], [2.532, 0.895, 14.689], [2.934, 7.792, 22.349], [9.35, 0.991, 18.216], [8.017, 9.699, 18.204], [9.404, 0.473, 12.426], [9.482, 6.036, 21.997], [3.938, 2.62, 16.609], [8.187, 4.289, 22.371], [8.237, 9.548, 20.415], [0.305, 0.399, 16.909], [0.134, 0.787, 22.418], [5.21, 0.879, 14.541], [6.822, 0.791, 20.9], [6.871, 0.819, 18.826], [5.707, 2.54, 20.607], [6.817, 7.791, 20.898], [1.25, 2.442, 16.822], [0.441, 4.587, 16.968], [5.187, 2.65, 12.911], [7.435, 7.785, 15.0], [1.906, 7.68, 18.706], [0.791, 0.639, 13.379], [1.672, 0.734, 18.761], [7.009, 2.193, 16.612], [0.477, 1.483, 8.723], [9.396, 4.098, 12.613], [8.628, 9.666, 14.645]]}, "notes_on_the_results": {"known_limit": "Where our DFT code holds a lanthanide's 4f shell in the core, it uses pslibrary's PAW files with an added f projector. That projector was set by agreement with VASP, so a repeat in VASP isn't wholly independent. "}, "run_times": ["melt and quench of 2 cells with the learned potential PET-MAD, 64 runs (154 atoms): 1,740 to 5,097 s each on 4 vCPUs (AMD EPYC, Intel Xeon).", "r²SCAN relaxation in our DFT code, 128 runs (154 atoms): 79 to 1,364 s each on 16 vCPUs (AMD EPYC, Intel Xeon).", "HSE06 single point in our DFT code, 4 runs (154 atoms): 399 to 471 s each on 16 vCPUs (AMD EPYC)."]}